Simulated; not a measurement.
{"formula": "CuCo2Fe3(PO4)6", "space_group": "R3", "property": "relaxed structure and formation energy", "method": {"name": "r²SCAN+U (U = 2.3 eV on Co and 2.5 eV on Fe)", "program": "dft", "known_error": "On oxides and halides with a U in our tests, it missed measured formation enthalpies by 0.03 eV per atom and volumes by 1% on average. Its competing phases and elements may have used any of our builds. Put on one zero, their energies agreed within 0.13 meV per atom in nine of ten, but about one magnetic run in fifty ended in another state."}, "notes": ["A learned potential took the relaxation's first steps, and DFT finished it. No distortion of lower symmetry was looked for, except any that an order of spins or orbitals brings, so the crystal may be unstable against one.", "The hull is built from a list of measured and predicted phases of these elements, in the same method. Most of those were relaxed by a learned potential and then loosely by DFT, which in a few left the potential's cell as it was.", "The energies of the metals with a U, and of O₂, F₂ and Cl₂, each have a shift that is fitted to measured formation enthalpies.", "A label such as Co1 counts that element's sites, in the structure's order.", "The formation energy is relative to fcc Cu, Co's fitted energy, Fe's fitted energy, black P (measured enthalpies usually start from red P or else from white P, which lies higher) and O₂'s fitted energy.", "r²SCAN binds monovalent Cu in oxides too weakly against divalent Cu and the metal, by about 0.1 eV for each Cu atom in our test against measurement. So it makes Cu₂O unstable against CuO and Cu, though the real one is stable.", "r²SCAN+U can choose the wrong magnetic order, or give one to a crystal that really has none."], "caution": "Some of these results are doubtful; see the notes after them.", "values": {"formation_energy_eV_per_atom": -1.967, "energy_above_hull_meV_per_atom": 84, "band_gap_eV": 0.42, "gap_is_direct": false, "least_direct_gap_eV": 0.46, "density_g_per_cm3": 3.62, "volume_Å3_per_atom": 11.7, "magnetic_order": "ferrimagnetic", "kind_of_order_is_decided_in_this_method": false, "net_moment_μB_per_formula_unit": 3.0, "dimensions_of_bonding": 3, "is_polar": true, "nearest_neighbours_Å": {"P–O": 1.51, "Fe–O": 1.9, "Cu–O": 1.91, "Co–O": 2.04}, "neighbours": {"Cu": "6 O (3 at 1.91 and 3 at 2.04 Å) [CuO₆ octahedron, angles 77 to 102°]", "Co1 and Co2": "6 O at 2.04 to 2.06 Å [CoO₆ octahedron, angles 76 to 104°]", "Fe1, Fe2 and Fe3": "6 O at 1.90 to 2.09 Å [FeO₆ octahedron, uneven bonds, angles 75 to 102°]", "P1 and P2": "4 O at 1.51 to 1.57 Å", "O1": "1 P at 1.51 Å and 1 Cu at 1.91 Å (P–O–Cu 148°)", "O2, O7 and O8": "1 P at 1.56 to 1.57 Å, 1 Co at 2.04 to 2.06 Å and 1 Fe at 2.08 to 2.09 Å", "O3, O5 and O6": "1 P at 1.51 Å and 1 Fe at 1.90 to 1.91 Å (P–O–Fe 150°)", "O4": "1 P at 1.56 Å, 1 Cu at 2.04 Å and 1 Co at 2.05 Å"}, "shortest_distances_of_other_pairs_Å": {"Cu–Co": 2.86, "Co–Fe": 2.89}, "lowest_mixture_of_other_formulas": [{"formula": "Co3Fe4(PO4)6", "space_group": "P-1", "share_of_atoms": 0.411, "formation_energy_eV_per_atom": -2.156, "structure_is_from": "the Materials Project"}, {"formula": "CuFe2(P2O7)2", "space_group": "P2_1/c", "share_of_atoms": 0.408, "formation_energy_eV_per_atom": -2.172, "structure_is_from": "the Materials Project"}, {"formula": "CuCo2(PO4)2", "space_group": "P-1", "share_of_atoms": 0.108, "formation_energy_eV_per_atom": -1.957, "structure_is_from": "OQMD"}, {"formula": "O2", "share_of_atoms": 0.042}, {"formula": "Co2P2O7", "space_group": "P2_1/c", "share_of_atoms": 0.031, "formation_energy_eV_per_atom": -2.133, "structure_is_from": "the Materials Project"}], "energy_above_that_mixture_meV_per_atom": 84}, "structure": {"cell": {"a": 8.546, "c": 19.981}, "sites": [["Cu", "3a", 0, 0, 0.0019], ["Co", "3a", 0, 0, 0.1453], ["Co", "3a", 0, 0, 0.6448], ["Fe", "3a", 0, 0, 0.29], ["Fe", "3a", 0, 0, 0.4993], ["Fe", "3a", 0, 0, 0.7907], ["P", "9b", 0.0348, 0.6676, 0.0608], ["P", "9b", 0.0383, 0.3704, 0.5632], ["O", "9b", 0.0053, 0.2037, 0.9603], ["O", "9b", 0.0066, 0.1752, 0.5736], ["O", "9b", 0.0094, 0.8053, 0.4567], ["O", "9b", 0.0117, 0.8355, 0.0731], ["O", "9b", 0.1395, 0.6782, 0.9986], ["O", "9b", 0.1456, 0.4614, 0.501], ["O", "9b", 0.1652, 0.6747, 0.3832], ["O", "9b", 0.1677, 0.4856, 0.8835]], "relaxed_in": "r²SCAN+U (U = 2.3 eV on Co and 2.5 eV on Fe)", "before_relaxation": {"source": "a calculated one from the Materials Project", "space_group": "R3", "cell": {"a": 8.637, "c": 20.238}, "sites": [["Cu", "3a", 0, 0, 0], ["Co", "3a", 0, 0, 0.144], ["Co", "3a", 0, 0, 0.6445], ["Fe", "3a", 0, 0, 0.2891], ["Fe", "3a", 0, 0, 0.4999], ["Fe", "3a", 0, 0, 0.7896], ["P", "9b", 0.0359, 0.6673, 0.061], ["P", "9b", 0.0376, 0.3705, 0.5624], ["O", "9b", 0.0031, 0.2048, 0.9599], ["O", "9b", 0.0086, 0.1766, 0.5722], ["O", "9b", 0.0093, 0.8053, 0.4567], ["O", "9b", 0.0134, 0.8352, 0.0731], ["O", "9b", 0.1399, 0.6774, 0.9993], ["O", "9b", 0.1425, 0.4649, 0.5008], ["O", "9b", 0.1648, 0.6756, 0.3838], ["O", "9b", 0.1663, 0.4868, 0.8841]]}}, "notes_on_the_results": {"notes": ["Through its 6 O, Cu shares a face with 1 Co, and corners with 6 P. Through its 6 O, Co1 shares faces with 1 Cu and 1 Fe, and corners with 6 P. Through its 6 O, Co2 shares faces with 2 Fe, and corners with 6 P. Through its 6 O, each Fe shares a face with 1 Co, and corners with 6 P. Through its 4 O, each P shares corners with 1 Cu, 2 Co and 3 Fe.", "No other structure of this formula was found to lie lower.", "Against the structure on which the magnetic orders were first compared, the lowest one's relaxation strains the crystal by up to 2.2% and shifts atoms by up to 0.08 Å.", "Occupations of the d shells' natural orbitals, out of 1 for each spin, with U = 2.3 eV on Co and 2.5 eV on Fe: Co1, majority 1.00 × 3, 0.99 × 2 and minority 1.00, 0.40, 0.25, 0.14, 0.11; Co2, majority 1.00 × 3, 0.99 × 2 and minority 1.00, 0.33, 0.30, 0.13, 0.12; Fe1, majority 1.00, 0.99 × 3, 0.98 and minority 0.22 × 2, 0.11 × 2, 0.08; Fe2, majority 1.00, 0.99 × 2, 0.98 × 2 and minority 0.22 × 2, 0.11 × 2, 0.08. Other sites are left out.", "The electrons with a U may settle in several states, and this is the lowest that a search found in this cell.", "The band gap runs from the top of the valence bands at the zone-boundary point k = (0.5, 0, 0.5) in the majority spin to the bottom of the conduction bands at Γ in the other. The least direct gap within one spin lies at Γ. Here k is in the reciprocal axes of the conventional cell.", "The crystal has moments on Cu, which has no U, and in our tests on such compounds the gap in r²SCAN+U was typically a third of HSE06's."]}, "run_times": {"relaxation_and_ground_state": ["The learned potential PET-OMat, first guess at the structure, which DFT may not use (36 atoms): 21 s on 4 vCPUs (AMD EPYC).", "r²SCAN+U single point, 2 runs (36 atoms, 3×3×3 k-mesh, spin-polarised): 38 s to 9.2 min each on 16 vCPUs (AMD EPYC).", "r²SCAN+U search for the lowest filling of the orbitals, 3 runs (36 atoms, spin-polarised, light settings): from 2.2 min to 43 min (both of those: 8 k-points) on 4 vCPUs (AMD EPYC), summing to 84 min.", "r²SCAN+U single point, 57 runs: from 25 s (36 atoms, 3×3×3 k-mesh, spin-polarised, light settings) to 15 min (72 atoms, 108 k-points, spin-polarised) on 16 vCPUs (AMD EPYC), summing to 3.1 h.", "r²SCAN+U relaxation, 13 runs (spin-polarised): from 5.1 min (36 atoms, 6×6×6 k-mesh, 2 steps) to 24 min (72 atoms, 60 k-points, 11 steps) on 16 vCPUs (AMD EPYC), summing to 2.5 h.", "r²SCAN+U single point with band energies, 3 runs (36 atoms, 6×6×6 k-mesh, spin-polarised): from 3.0 min (bands at 15 k-points) to 5.5 min (bands at 229 k-points) on 16 vCPUs (AMD EPYC), summing to 12 min.", "Together these used 100 vCPU-hours."]}}